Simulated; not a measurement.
{"formula": "Ti2Ni3Al", "space_group": "P4/mmm", "property": "Bader charges", "method": {"name": "r²SCAN, with Bader's analysis of the density", "program": "our DFT code", "known_error": "In our tests on over 100 crystals, our DFT code's and VASP's mean charges of an element differed by 0.01 e in the median, and by about 0.3 e at most, in perchlorates, where our DFT code's match a calculation with all the electrons."}, "notes": ["Sites are numbered by element in the order of the structure's list, and are given only where an element's atoms differ by 0.05 e or more.", "A Bader charge is not an oxidation state: in a salt it's usually smaller, and in an alloy it also counts how the atoms share the space.", "Our own script averages the atoms' charges, and gives any maximum of the density on a bond between two like atoms of a non-metal or metalloid to those atoms.", "Electrons between the atoms, as in an electride, count as an atom's unless the density has a maximum there."], "structure": {"cell": {"a": 2.929, "c": 8.991}, "sites": [["Ti", "2g", 0, 0, 0.1718], ["Ni", "1c", 0.5, 0.5, 0], ["Ni", "2h", 0.5, 0.5, 0.3399], ["Al", "1b", 0, 0, 0.5]], "relaxed_in": "r²SCAN", "starting_structure": "a calculated one from the Alexandria database"}, "values": {"mean_charges_e": {"Ti": 1.36, "Ni": -1.44, "Al": 1.6}, "charges_of_unlike_sites_e": {"Ni1": -1.28, "Ni2": -1.52}, "mean_basin_volumes_Å3": {"Ti": 9.8, "Ni": 16.8, "Al": 7.2}}, "ground_state": {"method": "r²SCAN", "program": "our DFT code", "energy_above_hull_meV_per_atom": 101, "magnetic_order": "none"}, "run_times": {"this_property": ["Our DFT code, r²SCAN single point with Bader charges (6 atoms, 1,152 k-points): 23 s on 4 vCPUs (Intel Xeon)."]}}